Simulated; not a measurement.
{"material": "amorphous Zn₀.₆Sc₀.₄O₁.₂ on SiGe₃", "family": "amorphous insulators on silicon, germanium and other cubic channels", "design": {"channel": "SiGe3", "host": "Zn", "guest": "Sc", "share": 0.4, "nitrogen": 0}, "what": "one cell of amorphous Zn₀.₆Sc₀.₄O₁.₂", "formula": "Sc22Zn33O66", "method": "Quenched from the melt with the learned potential PET-MAD, which also gave the vibrations, and relaxed with its cell in r²SCAN (our DFT code). The gap with vibrations is from one snapshot, so its difference from the gap at rest is noisy. A gap is at Γ. It passes over one filled level for every 20 anions, and up to as many empty ones that are spread over fewer than ten atoms. The optical permittivity is from r²SCAN in VASP.", "check_against_measurements": {"summary": "This method failed its check, against internal photoemission from one group on 12 channels and photoemission from seven groups on silicon. Between channels, a change in the insulator's conduction edge over the channel's valence edge was 0.68 eV off (root mean square), where 0.5 was allowed and predicting no change gives 0.70. A change of insulator was 0.69 eV off for electrons, against 0.64, and 0.87 for holes, against 0.92. Without silica, both were about twice as far off as predicting no change. Against internal photoemission, the conduction edges of insulators other than silica lay 0.5 eV too low on silicon, on average, and 0.5 eV too high on germanium. Barriers for holes were 0.7 eV too high on average, and Al₂O₃'s and HfO₂'s on silicon 0.9 to 2.3 eV too high. Nine of the alloy channels weren't compared, SiGe among them. The channel's gap, which the barrier for electrons subtracts, is unchecked, as are the density, the permittivity and the bonds.", "properties": {}}, "caveats": ["By our own rule, a cell is partly crystallised if its cations' strongest Bragg peak is over half a perfect crystal's. Glassy ones have 0.15 to 0.4 of it, and some lie between.", "The hybrid's gaps of these glasses can miss those of real films by about 2 eV either way. Silica's is 9.9 eV against a measured 8.9 (Afanas'ev and Stesmans, 2000)."], "quench_ps": 15.6, "partly_crystallised": false, "density_g_cm3": 4.53, "optical_permittivity_zz": 3.936, "gap_ev": {"r2scan": 2.737, "hse06": 3.891, "dielectric_dependent_pbe0": 4.665, "dielectric_dependent_pbe0_with_vibrations": 4.478}, "cations": {"Sc": {"anions_around": 5.591, "median_bond_angstrom": 2.095}, "Zn": {"anions_around": 3.97, "median_bond_angstrom": 1.992}}, "largest_force_left_ev_angstrom": 0.046, "structure_from_learned_potential": {"lattice_angstrom": [[11.592, 0.0, 0.0], [0.0, 11.592, 0.0], [0.0, 0.0, 11.592]], "sites_fractional": [["Sc", 0.9586, 0.3272, 0.172], ["Zn", 0.72, 0.1626, 0.5597], ["O", 0.5782, 0.7827, 0.0637], ["Sc", 0.0027, 0.4199, 0.6969], ["O", 0.7648, 0.8645, 0.1931], ["O", 0.2026, 0.0746, 0.8609], ["O", 0.027, 0.7254, 0.5545], ["Zn", 0.7069, 0.7097, 0.1379], ["Zn", 0.7134, 0.7052, 0.6612], ["O", 0.4102, 0.9989, 0.3014], ["Zn", 0.9152, 0.3188, 0.443], ["O", 0.4104, 0.4729, 0.3073], ["Sc", 0.6668, 0.9253, 0.0325], ["O", 0.8505, 0.4577, 0.2105], ["O", 0.6685, 0.2998, 0.6644], ["O", 0.6444, 0.0633, 0.1525], ["Sc", 0.9982, 0.1487, 0.6603], ["Zn", 0.6948, 0.1874, 0.0468], ["O", 0.4406, 0.6622, 0.8966], ["Zn", 0.95, 0.3017, 0.929], ["O", 0.85, 0.5128, 0.675], ["O", 0.3472, 0.1458, 0.515], ["O", 0.9699, 0.9976, 0.7447], ["O", 0.1389, 0.7964, 0.7681], ["Zn", 0.1254, 0.4826, 0.3675], ["Zn", 0.071, 0.6026, 0.855], ["O", 0.1918, 0.3299, 0.3716], ["O", 0.0618, 0.2586, 0.0497], ["Sc", 0.7044, 0.4571, 0.5888], ["O", 0.9315, 0.6994, 0.837], ["O", 0.5467, 0.5072, 0.0534], ["Sc", 0.1888, 0.7461, 0.1099], ["Sc", 0.2505, 0.2477, 0.2315], ["Zn", 0.7217, 0.4863, 0.3195], ["O", 0.833, 0.9212, 0.962], ["Sc", 0.0105, 0.0867, 0.3885], ["O", 0.5364, 0.4948, 0.5929], ["O", 0.4605, 0.6973, 0.4169], ["Zn", 0.4492, 0.2816, 0.9075], ["Zn", 0.1657, 0.1601, 0.9899], ["O", 0.2605, 0.847, 0.9964], ["O", 0.5503, 0.7848, 0.6456], ["O", 0.079, 0.4841, 0.189], ["Sc", 0.801, 0.9666, 0.7972], ["O", 0.7588, 0.3842, 0.4419], ["Sc", 0.9459, 0.5965, 0.1751], ["O", 0.333, 0.3829, 0.5872], ["Zn", 0.4467, 0.8621, 0.3911], ["O", 0.8904, 0.1674, 0.5268], ["O", 0.6423, 0.9026, 0.8529], ["O", 0.5326, 0.2863, 0.4793], ["O", 0.1386, 0.532, 0.7121], ["Zn", 0.1178, 0.9515, 0.8022], ["Zn", 0.34, 0.6247, 0.3244], ["O", 0.9719, 0.4609, 0.874], ["Sc", 0.9144, 0.6128, 0.4911], ["O", 0.4193, 0.2282, 0.2573], ["O", 0.6586, 0.1118, 0.4037], ["O", 0.9974, 0.458, 0.4901], ["Sc", 0.2196, 0.2657, 0.5305], ["Sc", 0.3345, 0.986, 0.9358], ["Sc", 0.4853, 0.3056, 0.6504], ["Zn", 0.4695, 0.6459, 0.5777], ["O", 0.1727, 0.0964, 0.3036], ["Zn", 0.0959, 0.7752, 0.3855], ["Sc", 0.2573, 0.0229, 0.4486], ["O", 0.3157, 0.8776, 0.5073], ["O", 0.9105, 0.2594, 0.7718], ["Zn", 0.4627, 0.6652, 0.0726], ["O", 0.4961, 0.0217, 0.982], ["O", 0.9494, 0.2285, 0.3051], ["O", 0.1907, 0.6211, 0.9655], ["O", 0.4543, 0.1825, 0.7739], ["O", 0.1044, 0.2874, 0.6549], ["O", 0.6658, 0.6309, 0.8015], ["O", 0.8063, 0.8413, 0.6681], ["O", 0.3278, 0.6628, 0.6755], ["O", 0.0081, 0.7533, 0.1113], ["O", 0.6233, 0.8751, 0.4182], ["Zn", 0.6333, 0.7087, 0.3961], ["Zn", 0.6555, 0.269, 0.3544], ["O", 0.3201, 0.6358, 0.1547], ["Zn", 0.745, 0.2787, 0.8108], ["Zn", 0.4756, 0.1429, 0.4023], ["Zn", 0.2227, 0.4998, 0.0852], ["O", 0.6591, 0.6198, 0.2632], ["O", 0.6729, 0.0435, 0.6689], ["Zn", 0.6595, 0.9078, 0.576], ["Zn", 0.3841, 0.8469, 0.6459], ["O", 0.7375, 0.629, 0.5108], ["O", 0.1165, 0.0939, 0.5287], ["O", 0.4321, 0.4155, 0.808], ["O", 0.2917, 0.0929, 0.0908], ["O", 0.9953, 0.921, 0.3618], ["Zn", 0.6863, 0.9788, 0.2994], ["O", 0.8111, 0.6068, 0.0402], ["Zn", 0.9172, 0.8404, 0.2445], ["Zn", 0.9717, 0.7967, 0.6964], ["Sc", 0.5659, 0.0567, 0.8142], ["Sc", 0.2843, 0.7345, 0.8512], ["O", 0.7057, 0.4239, 0.8991], ["O", 0.5259, 0.253, 0.0455], ["Zn", 0.4411, 0.4252, 0.4544], ["O", 0.9408, 0.6741, 0.3286], ["Sc", 0.468, 0.3887, 0.1699], ["O", 0.7074, 0.13, 0.8855], ["Sc", 0.822, 0.5593, 0.8535], ["Sc", 0.5495, 0.5229, 0.879], ["Zn", 0.5473, 0.7737, 0.8274], ["Sc", 0.7213, 0.4424, 0.0807], ["O", 0.2039, 0.8311, 0.2591], ["O", 0.8255, 0.2931, 0.0545], ["O", 0.194, 0.6276, 0.4155], ["O", 0.3855, 0.8881, 0.8019], ["O", 0.3011, 0.358, 0.1013], ["Sc", 0.4734, 0.1067, 0.1385], ["Zn", 0.9119, 0.7828, 0.9792], ["O", 0.6389, 0.3615, 0.2205], ["Zn", 0.3036, 0.489, 0.7155], ["Zn", 0.2534, 0.9777, 0.2101], ["Zn", 0.1789, 0.6563, 0.5901]]}, "structure_after_r2scan": {"lattice_angstrom": [[11.614, 0.094, 0.14], [0.094, 11.737, 0.089], [0.14, 0.089, 11.304]], "sites_fractional": [["Sc", 0.9601, 0.3285, 0.1826], ["Zn", 0.7184, 0.1728, 0.5674], ["O", 0.579, 0.7818, 0.0672], ["Sc", 0.0138, 0.4166, 0.6964], ["O", 0.7644, 0.8612, 0.1943], ["O", 0.1873, 0.0673, 0.8518], ["O", 0.0267, 0.7248, 0.553], ["Zn", 0.7119, 0.7106, 0.1365], ["Zn", 0.7087, 0.7174, 0.6566], ["O", 0.4029, 0.995, 0.2908], ["Zn", 0.9148, 0.3188, 0.4559], ["O", 0.4037, 0.4658, 0.3069], ["Sc", 0.6656, 0.9241, 0.0345], ["O", 0.8544, 0.4606, 0.2179], ["O", 0.6647, 0.3087, 0.68], ["O", 0.6437, 0.0616, 0.1522], ["Sc", 0.0061, 0.1449, 0.6683], ["Zn", 0.6981, 0.1932, 0.0545], ["O", 0.4519, 0.666, 0.8944], ["Zn", 0.9574, 0.3097, 0.9389], ["O", 0.865, 0.5102, 0.6692], ["O", 0.3454, 0.1353, 0.5114], ["O", 0.9689, 0.9848, 0.7383], ["O", 0.1438, 0.7865, 0.7651], ["Zn", 0.1338, 0.4791, 0.3657], ["Zn", 0.0735, 0.6107, 0.8469], ["O", 0.1861, 0.3213, 0.3607], ["O", 0.0768, 0.2619, 0.0642], ["Sc", 0.7018, 0.4705, 0.6082], ["O", 0.9288, 0.7017, 0.8272], ["O", 0.5499, 0.506, 0.0564], ["Sc", 0.1889, 0.7446, 0.1105], ["Sc", 0.2421, 0.243, 0.2135], ["Zn", 0.7238, 0.4875, 0.3326], ["O", 0.8302, 0.9177, 0.958], ["Sc", 0.0065, 0.0847, 0.3899], ["O", 0.5319, 0.4958, 0.5871], ["O", 0.4628, 0.6975, 0.4092], ["Zn", 0.4135, 0.2956, 0.9321], ["Zn", 0.1523, 0.1546, 0.9795], ["O", 0.2583, 0.8509, 0.9957], ["O", 0.547, 0.7884, 0.6442], ["O", 0.0859, 0.4858, 0.1855], ["Sc", 0.7952, 0.9711, 0.7932], ["O", 0.7578, 0.3852, 0.4577], ["Sc", 0.9504, 0.5954, 0.1737], ["O", 0.3327, 0.3756, 0.5888], ["Zn", 0.4421, 0.8583, 0.379], ["O", 0.8895, 0.1696, 0.5422], ["O", 0.6383, 0.9096, 0.8516], ["O", 0.5332, 0.2818, 0.4888], ["O", 0.1425, 0.5298, 0.7071], ["Zn", 0.1147, 0.9365, 0.8023], ["Zn", 0.343, 0.6208, 0.3247], ["O", 0.9787, 0.4644, 0.877], ["Sc", 0.9181, 0.6058, 0.4977], ["O", 0.4098, 0.2252, 0.256], ["O", 0.659, 0.1115, 0.4065], ["O", 0.0046, 0.4524, 0.4885], ["Sc", 0.2236, 0.2607, 0.5254], ["Sc", 0.3298, 0.9904, 0.9298], ["Sc", 0.484, 0.3091, 0.6646], ["Zn", 0.472, 0.6491, 0.5756], ["O", 0.1663, 0.0946, 0.2944], ["Zn", 0.0939, 0.7755, 0.3876], ["Sc", 0.2556, 0.0199, 0.439], ["O", 0.306, 0.8711, 0.4994], ["O", 0.9196, 0.2578, 0.7835], ["Zn", 0.4695, 0.6624, 0.0768], ["O", 0.4908, 0.0145, 0.9847], ["O", 0.9366, 0.2264, 0.3136], ["O", 0.1934, 0.623, 0.9607], ["O", 0.4419, 0.1904, 0.7955], ["O", 0.1107, 0.2809, 0.6565], ["O", 0.6717, 0.5999, 0.7685], ["O", 0.7968, 0.8508, 0.6586], ["O", 0.33, 0.6622, 0.6754], ["O", 0.0086, 0.7526, 0.1074], ["O", 0.6164, 0.8755, 0.4149], ["Zn", 0.6371, 0.7119, 0.3911], ["Zn", 0.6643, 0.27, 0.3645], ["O", 0.3213, 0.6342, 0.1516], ["Zn", 0.7536, 0.2803, 0.8203], ["Zn", 0.4776, 0.1479, 0.405], ["Zn", 0.2303, 0.4999, 0.0788], ["O", 0.6615, 0.6144, 0.2605], ["O", 0.6609, 0.0515, 0.6692], ["Zn", 0.6508, 0.9203, 0.5717], ["Zn", 0.3798, 0.8489, 0.6379], ["O", 0.7405, 0.6296, 0.5087], ["O", 0.116, 0.0921, 0.5266], ["O", 0.4305, 0.4219, 0.8124], ["O", 0.2874, 0.0981, 0.0808], ["O", 0.9883, 0.9219, 0.3633], ["Zn", 0.6861, 0.9804, 0.2997], ["O", 0.8147, 0.6077, 0.0379], ["Zn", 0.9153, 0.8353, 0.2487], ["Zn", 0.9632, 0.8077, 0.6859], ["Sc", 0.5662, 0.0741, 0.825], ["Sc", 0.2896, 0.733, 0.8507], ["O", 0.7154, 0.4259, 0.906], ["O", 0.5309, 0.249, 0.0465], ["Zn", 0.4462, 0.4231, 0.4562], ["O", 0.9434, 0.6726, 0.3295], ["Sc", 0.4739, 0.3812, 0.1726], ["O", 0.7141, 0.1285, 0.8901], ["Sc", 0.8286, 0.558, 0.8481], ["Sc", 0.5529, 0.5209, 0.8765], ["Zn", 0.5358, 0.7923, 0.8274], ["Sc", 0.7252, 0.4485, 0.087], ["O", 0.1999, 0.8325, 0.2585], ["O", 0.8316, 0.2939, 0.0636], ["O", 0.1949, 0.6239, 0.4145], ["O", 0.3819, 0.8883, 0.7973], ["O", 0.3149, 0.357, 0.0747], ["Sc", 0.4717, 0.1033, 0.1387], ["Zn", 0.9124, 0.7817, 0.9746], ["O", 0.642, 0.362, 0.2277], ["Zn", 0.3065, 0.4899, 0.7122], ["Zn", 0.2476, 0.976, 0.199], ["Zn", 0.1813, 0.6598, 0.5901]]}, "run_times": ["r²SCAN and HSE06 on the channel's crystal in our DFT code (8 atoms): 227 s on 16 vCPUs (AMD EPYC).", "melt, quench and vibrations of the glass with PET-MAD, 6 runs (121 atoms): 1,532 to 2,779 s each on 4 vCPUs (AMD EPYC, Intel Xeon).", "r²SCAN relaxation of the glass in our DFT code, 6 runs (121 atoms): 198 to 556 s each on 16 vCPUs (AMD EPYC, Intel Xeon).", "levels of the glass in our DFT code, once with HSE06 and twice with dielectric-dependent PBE0, 6 runs (121 atoms): 420 to 1,261 s each on 16 vCPUs (AMD EPYC, Intel Xeon).", "melt and quench of the insulator on the channel with PET-MAD, 10 runs (247 atoms): 689 to 1,807 s each on 16 vCPUs (AMD EPYC, Intel Xeon).", "r²SCAN relaxation of the stack in our DFT code, 10 runs (247 atoms): 240 to 1,325 s each on 16 vCPUs (AMD EPYC, Intel Xeon)."]}